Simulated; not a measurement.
{"material": "HfO2 with Na on 6.25% of the cation sites and compensating vacancies on 4.69% of the O sites, stress-free", "series": ["Fluorite oxides with 2 Na on cation sites and 3 anion vacancies, in a cell of 32 formula units, stress-free: the host changes", "HfO2 with 2 X on cation sites and 3 anion vacancies, in a cell of 32 formula units, stress-free: the element X changes"], "method": "Plane-wave PAW DFT in our DFT code, with static nuclei, in a neutral periodic cell of 32 formula units, Hf30Na2O61. Structures were searched with the learned potential PET-MAD, which also proposed the steps, and relaxed on r²SCAN+rVV10's forces at the k-point (¼, ¼, ¼). Values in r²SCAN, PBEsol and LDA are each relaxed again in that functional, on its own lattice, and HSE06's are single points on the r²SCAN+rVV10 structures. Energies, gaps and charges are taken on four k-points that include Γ, after a search for lower electronic states, which also tries spin in the main method, and in the others if the gap is narrow. A gap is between the last filled and the first empty level there, a defect's included. The smooth cutoff is centred at 570 eV, or 510 eV in HSE06. The cell's edges are free and its angles held, but for the monoclinic phase's own. The polar phase's long axis is a, its polar and spacer layers alternate along b, and its polar axis is c. Space groups are those of the pure oxides. Each phase was tested for a plateau by relaxing its atoms further, towards 0.001 eV/Å, and then its cell if they moved, and any fall of over 0.5 meV per formula unit was kept. The cations are in one fixed quasi-random arrangement. Coordinations are Hoppe's effective ones, with their weighted bond lengths. PET-MAD tried each compensating vacancy or guest anion on each site in turn, separately in each stress-free phase. With several such vacancies that reaches only a few of their arrangements, so a phase's lowest one may lie several to tens of meV per formula unit under the one that is given. The search for the tetragonal phase leans against forms in which Hf and Zr lose their eighth bond, and of two searches for a sevenfold phase, one that keeps it whole is preferred to one that half collapses. Two cells' levels are lined up by the mean electrostatic potential at their O atoms. There is no vibrational, surface or interface energy.", "known_errors": ["The checks against measurements give mean differences, for r²SCAN+rVV10 unless another method is named. Our marks were set beforehand. A value's is in brackets, and changes between compositions or stresses have to be within 50% of their size, with 80% going the right way.", "The polar phase's lattice constants, against measured ones of HfO2 with Ce, Y or Zr and of ZrO2: 0.6% off on 16 values (mark 1%). This met our marks.", "The HSE06 gap, against a film of Hf0.5Zr0.5O2: 6% too high on 1 value (mark 10%). This met our marks.", "The tetragonal phase's energy over the monoclinic's at 0 K, against the heats of that change in hot HfO2 and ZrO2: 28% too high on 2 values (mark 30%); the change is 98% off. This missed our marks.", "Whether the dopants with which one lab found a high remanent polarisation (Y, La, Sr, Ba, Nd, Sm and Er) favour polar over monoclinic HfO2, at 6.25%, more than those with a low one (Al, Ga, In, Mg, Co and Ni): 42 of 42 pairs go the right way. This met our marks. The order within either group wasn't tested.", "Which way HfO2's phases move with more Y, Sr, Ba, Mg or Ce, against experiment: 5 of 6 go the right way. This met our marks. The wrong one is Mg's.", "Other dopants weren't checked, nor the effects of vacancies or strain.", "VASP's r²SCAN+rVV10 differs by 6% on 23 energies (of 36 meV per formula unit on average).", "In undoped crystals, on 33 energies (of 47 meV per formula unit on average), the differences from the RPA are 6% for r²SCAN+rVV10, 33% for r²SCAN, 13% for PBEsol, 35% for LDA and 50% for HSE06.", "A doped cell's stress-free phases are searched twice, the second time harder. So a lower form may remain.", "Another quasi-random arrangement of the dopants changed 84 energies between phases by 24% on average, and 28 meV per formula unit at most."], "doubts": ["Some of these results are doubtful; see the notes after them."], "energy_over_the_polar_phase_meV_per_formula_unit": {"monoclinic (P2₁/c)": {"r²SCAN+rVV10": -33.4, "r²SCAN": -49.5, "PBEsol": -47.5, "LDA": -36.4, "HSE06": -57.5, "methods_agree_on_the_sign": "yes"}, "antipolar orthorhombic (Pbca)": {"r²SCAN+rVV10": -15.3, "r²SCAN": -12.7, "PBEsol": -12.7, "LDA": -12.1, "HSE06": -8.1, "methods_agree_on_the_sign": "yes"}, "tetragonal (P4₂/nmc)": {"r²SCAN+rVV10": -43.6, "r²SCAN": -40.0, "PBEsol": -42.2, "LDA": -48.0, "HSE06": -42.4, "methods_agree_on_the_sign": "yes"}}, "lowest_of_these": {"r²SCAN+rVV10": "tetragonal", "r²SCAN": "monoclinic", "PBEsol": "monoclinic", "LDA": "tetragonal", "HSE06": "monoclinic"}, "r²SCAN+rVV10_over_the_polar_phase_in_two_other_quasi_random_arrangements_searched_once_meV_per_formula_unit": [{"monoclinic": -36.6, "antipolar": -34.4, "tetragonal": -55.4, "Pbcn": 95.3}, {"monoclinic": -32.9, "antipolar": -15.3, "tetragonal": -57.9}], "changes": {"from": "HfO2, stress-free", "the monoclinic (P2₁/c) phase's energy over the polar phase's, in meV per formula unit": {"r²SCAN+rVV10": 10.8, "r²SCAN": 12.2, "PBEsol": 13.3, "LDA": 13.2, "HSE06": 11.8, "methods_agree_on_the_sign": "yes"}, "the antipolar orthorhombic (Pbca) phase's energy over the polar phase's, in meV per formula unit": {"r²SCAN+rVV10": 4.5, "r²SCAN": 3.3, "PBEsol": 4.0, "LDA": 6.5, "HSE06": 5.3, "methods_agree_on_the_sign": "yes"}, "the tetragonal (P4₂/nmc) phase's energy over the polar phase's, in meV per formula unit": {"r²SCAN+rVV10": -124.9, "r²SCAN": -122.7, "PBEsol": -117.5, "LDA": -116.3, "HSE06": -119.6, "methods_agree_on_the_sign": "yes"}, "the polar phase's gap, in eV": {"r²SCAN+rVV10": -0.6, "r²SCAN": -0.53, "PBEsol": -0.45, "LDA": -0.46, "HSE06": -0.58, "methods_agree_on_the_sign": "yes"}, "the polar phase's last filled and first empty levels, in eV": {"HSE06": [0.09, -0.49]}}, "phases": {"polar orthorhombic (Pca2₁)": {"search": "PET-MAD relaxed 363 starts, of which 203 kept this phase, and r²SCAN+rVV10 refined 9.", "r²SCAN+rVV10": {"a_b_c_A": [5.2, 5.036, 5.084], "volume_per_cation_site_A3": 33.28, "by_element": {"Na": {"coordination": 5.2, "bond_A": 2.299, "bader_charge_e": 0.88}, "Hf": {"coordination": 6.5, "bond_A": 2.12, "bader_charge_e": 2.72}, "O": {"coordination": 3.3, "bond_A": 2.125, "bader_charge_e": -1.37}}, "mean_anion_shifts_from_fluorite_A": {"tetragonal_along_a": 0.3, "polar_along_c": 0.215, "antipolar_along_c": 0.207}, "rms_shift_from_the_pure_phase_A": 0.2}, "r²SCAN": {"a_b_c_A": [5.222, 5.046, 5.097]}, "PBEsol": {"a_b_c_A": [5.201, 5.035, 5.083]}, "LDA": {"a_b_c_A": [5.145, 4.996, 5.04]}, "gap_eV": {"r²SCAN+rVV10": 4.38, "r²SCAN": 4.45, "PBEsol": 3.93, "LDA": 3.91, "HSE06": 5.56}, "lowest_sites_found": [{"what": "anion vacancy", "bonded_sites": ["Hf", "Hf", "Na"], "nearest_dopant_A": 2.2, "nearest_vacancy_A": 3.0}, {"what": "anion vacancy", "bonded_sites": ["Hf", "Hf", "Na"], "nearest_dopant_A": 2.0, "nearest_vacancy_A": 5.1}, {"what": "anion vacancy", "bonded_sites": ["Hf", "Hf", "Na"], "nearest_dopant_A": 2.0, "nearest_vacancy_A": 3.0}]}, "monoclinic (P2₁/c)": {"search": "PET-MAD relaxed 211 starts, of which 211 kept this phase, and r²SCAN+rVV10 refined 5.", "r²SCAN+rVV10": {"a_b_c_A": [5.287, 5.108, 5.171], "angles_deg": [90.0, 90.0, 99.2], "volume_per_cation_site_A3": 34.47, "by_element": {"Na": {"coordination": 5.2, "bond_A": 2.257, "bader_charge_e": 0.87}, "Hf": {"coordination": 6.5, "bond_A": 2.115, "bader_charge_e": 2.71}, "O": {"coordination": 3.4, "bond_A": 2.121, "bader_charge_e": -1.36}}}, "r²SCAN": {"a_b_c_A": [5.309, 5.126, 5.178], "angles_deg": [90.0, 90.0, 99.3]}, "PBEsol": {"a_b_c_A": [5.291, 5.11, 5.172], "angles_deg": [90.0, 90.0, 99.5]}, "LDA": {"a_b_c_A": [5.24, 5.064, 5.132], "angles_deg": [90.0, 90.0, 99.5]}, "gap_eV": {"r²SCAN+rVV10": 4.08, "r²SCAN": 4.16, "PBEsol": 3.67, "LDA": 3.61, "HSE06": 5.23}, "last_filled_and_first_empty_levels'_shifts_from_the_polar_phase_eV": {"HSE06": [0.05, -0.28]}, "lowest_sites_found": [{"what": "anion vacancy", "bonded_sites": ["Hf", "Hf", "Na"], "nearest_dopant_A": 2.1, "nearest_vacancy_A": 4.7}, {"what": "anion vacancy", "bonded_sites": ["Hf", "Hf", "Na"], "nearest_dopant_A": 2.0, "nearest_vacancy_A": 2.8}, {"what": "anion vacancy", "bonded_sites": ["Hf", "Hf", "Na"], "nearest_dopant_A": 2.1, "nearest_vacancy_A": 2.8}]}, "antipolar orthorhombic (Pbca)": {"search": "PET-MAD relaxed 307 starts, of which 245 kept this phase, and r²SCAN+rVV10 refined 14.", "r²SCAN+rVV10": {"a_b_c_A": [5.211, 4.99, 5.096], "volume_per_cation_site_A3": 33.13, "by_element": {"Na": {"coordination": 5.3, "bond_A": 2.326, "bader_charge_e": 0.88}, "Hf": {"coordination": 6.5, "bond_A": 2.12, "bader_charge_e": 2.72}, "O": {"coordination": 3.4, "bond_A": 2.123, "bader_charge_e": -1.36}}}, "r²SCAN": {"a_b_c_A": [5.222, 5.006, 5.111]}, "PBEsol": {"a_b_c_A": [5.212, 4.989, 5.096]}, "LDA": {"a_b_c_A": [5.168, 4.945, 5.05]}, "gap_eV": {"r²SCAN+rVV10": 4.47, "r²SCAN": 4.54, "PBEsol": 4.01, "LDA": 3.96, "HSE06": 5.64}, "last_filled_and_first_empty_levels'_shifts_from_the_polar_phase_eV": {"HSE06": [-0.12, -0.05]}, "lowest_sites_found": [{"what": "anion vacancy", "bonded_sites": ["Hf", "Hf", "Hf", "Na"], "nearest_dopant_A": 2.2, "nearest_vacancy_A": 2.9}, {"what": "anion vacancy", "bonded_sites": ["Hf", "Hf", "Na"], "nearest_dopant_A": 2.0, "nearest_vacancy_A": 3.7}, {"what": "anion vacancy", "bonded_sites": ["Hf", "Hf", "Na"], "nearest_dopant_A": 2.0, "nearest_vacancy_A": 2.9}]}, "tetragonal (P4₂/nmc)": {"search": "PET-MAD relaxed 299 starts, of which 252 kept this phase, and r²SCAN+rVV10 refined 18.", "r²SCAN+rVV10": {"a_b_c_A": [5.116, 5.085, 5.076], "volume_per_cation_site_A3": 33.02, "by_element": {"Na": {"coordination": 6.3, "bond_A": 2.408, "bader_charge_e": 0.89}, "Hf": {"coordination": 6.6, "bond_A": 2.128, "bader_charge_e": 2.73}, "O": {"coordination": 3.4, "bond_A": 2.137, "bader_charge_e": -1.37}}, "rms_shift_from_the_pure_phase_A": 0.36, "share_of_Hf_and_Zr_with_eight_bonds_of_those_that_vacancies_allow": 0.32}, "r²SCAN": {"a_b_c_A": [5.132, 5.098, 5.09]}, "PBEsol": {"a_b_c_A": [5.115, 5.085, 5.075]}, "LDA": {"a_b_c_A": [5.066, 5.04, 5.03]}, "gap_eV": {"r²SCAN+rVV10": 4.86, "r²SCAN": 4.88, "PBEsol": 4.3, "LDA": 4.27, "HSE06": 6.03}, "last_filled_and_first_empty_levels'_shifts_from_the_polar_phase_eV": {"HSE06": [-0.08, 0.38]}, "lowest_sites_found": [{"what": "anion vacancy", "bonded_sites": ["Hf", "Hf", "Hf", "Na"], "nearest_dopant_A": 2.1, "nearest_vacancy_A": 3.3}, {"what": "anion vacancy", "bonded_sites": ["Hf", "Hf", "Hf", "Na"], "nearest_dopant_A": 2.1, "nearest_vacancy_A": 3.2}, {"what": "anion vacancy", "bonded_sites": ["Hf", "Hf", "Hf", "Na"], "nearest_dopant_A": 2.1, "nearest_vacancy_A": 3.2}]}, "non-polar orthorhombic (Pbcn)": {"search": "PET-MAD relaxed 531 starts, of which 90 kept this phase, and r²SCAN+rVV10 refined 4.", "not_found": "In r²SCAN+rVV10 it relaxed to a structure nearer to the tetragonal phase. It ended 0.45 Å rms from the pure tetragonal phase, with 10 atoms over 0.7 Å from its sites, and 26% of the way to the antipolar phase. That end lies at +4.7 meV per formula unit from the polar phase."}}, "r²SCAN+rVV10_structure_of_the_polar_phase": {"cell_A": [[10.4, 0.0, 0.0], [0.0, 10.072, 0.0], [0.0, 0.0, 10.168]], "fractional_positions": {"Na": "0.0059 0.0029 0.9964; 0.2380 0.5072 0.2590", "Hf": "0.0174 0.0132 0.4868; 0.9859 0.2426 0.2424; 0.9817 0.2405 0.7515; 0.0184 0.5092 0.0078; 0.0165 0.5013 0.5055; 0.9778 0.7243 0.2619; 0.0056 0.7427 0.7427; 0.2542 0.0255 0.2532; 0.2294 0.0046 0.7431; 0.2522 0.2297 0.9853; 0.2670 0.2466 0.5057; 0.2340 0.5033 0.7497; 0.2594 0.7446 0.9925; 0.2583 0.7432 0.4891; 0.5115 0.0082 0.0034; 0.5181 0.0048 0.5024; 0.5068 0.2435 0.2649; 0.4863 0.2437 0.7525; 0.5060 0.5105 0.9954; 0.5121 0.5154 0.4979; 0.4777 0.7407 0.2478; 0.4808 0.7413 0.7449; 0.7456 0.0075 0.2429; 0.7360 0.0121 0.7487; 0.7659 0.2417 0.0006; 0.7703 0.2427 0.4994; 0.7282 0.5065 0.2519; 0.7367 0.5117 0.7555; 0.7498 0.7409 0.0111; 0.7668 0.7474 0.5082", "O": "0.1422 0.1312 0.1274; 0.1236 0.1507 0.3719; 0.1328 0.1388 0.6183; 0.1221 0.1495 0.8622; 0.0733 0.4003 0.1662; 0.1809 0.4094 0.4584; 0.0643 0.4097 0.6878; 0.1853 0.4082 0.9338; 0.1094 0.6900 0.1162; 0.1059 0.6429 0.3869; 0.1395 0.6433 0.6284; 0.1141 0.6282 0.8727; 0.1624 0.8980 0.3782; 0.0809 0.8972 0.6384; 0.1483 0.8759 0.8813; 0.3902 0.1481 0.1293; 0.3760 0.1167 0.3774; 0.3887 0.1065 0.6275; 0.3610 0.0953 0.8790; 0.4265 0.3507 0.4202; 0.3176 0.3342 0.6859; 0.4257 0.3405 0.9299; 0.3816 0.6231 0.1150; 0.3715 0.6216 0.3796; 0.3817 0.6045 0.6242; 0.3628 0.6088 0.8699; 0.3210 0.8744 0.1433; 0.4161 0.8633 0.4042; 0.3265 0.8477 0.6567; 0.4284 0.8477 0.9122; 0.6370 0.1410 0.1287; 0.6259 0.1381 0.3789; 0.6355 0.1473 0.6272; 0.6091 0.1414 0.8802; 0.5491 0.4135 0.1761; 0.6722 0.4011 0.4206; 0.5678 0.4124 0.6812; 0.6796 0.4140 0.9298; 0.6285 0.6409 0.1280; 0.6138 0.6485 0.3755; 0.6368 0.6424 0.6270; 0.6113 0.6467 0.8763; 0.5804 0.9004 0.1685; 0.6804 0.9053 0.4230; 0.5771 0.9022 0.6693; 0.6896 0.9109 0.9271; 0.8807 0.1160 0.1260; 0.8702 0.1056 0.3720; 0.8862 0.1071 0.6197; 0.8565 0.1202 0.8660; 0.8110 0.3431 0.1793; 0.9308 0.3418 0.4210; 0.8171 0.3489 0.6695; 0.9241 0.3569 0.9206; 0.8736 0.5976 0.1330; 0.8580 0.6047 0.3812; 0.8897 0.6105 0.6325; 0.8693 0.6491 0.8836; 0.8493 0.8529 0.1547; 0.9214 0.8468 0.4182; 0.8327 0.8486 0.6857"}}, "notes_on_the_results": {"doubts": ["The cell that is listed as tetragonal is so only on average. It has distorted with the cell's own period, and only 32% of the Hf and Zr that could have eight bonds keep them. An undistorted tetragonal phase would lie higher."]}, "run_times": ["one phase's search with PET-MAD, and its r²SCAN+rVV10 relaxations in our DFT code, 20 runs (93 atoms): 680 to 12,247 s each on 8 vCPUs (AMD EPYC, AMD EPYC 9755, Intel Xeon).", "tighter r²SCAN+rVV10 relaxations of the phases in our DFT code, 13 runs (93 atoms): 54 to 106 s each on 8 vCPUs (AMD EPYC 9755).", "r²SCAN+rVV10 single points in our DFT code, with a search for lower electronic states and Bader charges (93 atoms): 2,120 s on 8 vCPUs (AMD EPYC 9755).", "the phases, bands and saddle relaxed again in r²SCAN, in our DFT code, with steps from PET-MAD (93 atoms): 1,968 s on 8 vCPUs (AMD EPYC 9755).", "tighter r²SCAN relaxations of the phases in our DFT code (93 atoms): 282 s on 8 vCPUs (AMD EPYC 9755).", "r²SCAN single points in our DFT code, with a search for lower electronic states (93 atoms): 798 s on 8 vCPUs (AMD EPYC 9755).", "the phases, bands and saddle relaxed again in PBEsol, in our DFT code, with steps from PET-MAD (93 atoms): 1,037 s on 8 vCPUs (AMD EPYC 9755).", "tighter PBEsol relaxations of the phases in our DFT code (93 atoms): 184 s on 8 vCPUs (AMD EPYC 9755).", "PBEsol single points in our DFT code, with a search for lower electronic states (93 atoms): 180 s on 8 vCPUs (AMD EPYC 9755).", "the phases, bands and saddle relaxed again in LDA, in our DFT code, with steps from PET-MAD (93 atoms): 1,385 s on 8 vCPUs (AMD EPYC 9755).", "tighter LDA relaxations of the phases in our DFT code (93 atoms): 211 s on 8 vCPUs (AMD EPYC 9755).", "LDA single points in our DFT code, with a search for lower electronic states (93 atoms): 211 s on 8 vCPUs (AMD EPYC 9755).", "HSE06 single points in our DFT code, with a search for lower electronic states, 3 runs (93 atoms): 14 to 61 s each on one H100.", "r²SCAN+rVV10 single points in our DFT code, with a search for lower electronic states, 2 runs (93 atoms): 278 to 302 s each on 8 vCPUs (AMD EPYC 9755)."]}